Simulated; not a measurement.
{"formula": "NiCu2Zn6", "space_group": "P-3m1", "property": "Bader charges", "method": {"name": "r²SCAN, with Bader's analysis of the density", "program": "our DFT code", "known_error": "In our tests on over 100 crystals, our DFT code's and VASP's mean charges of an element differed by 0.01 e in the median, and by about 0.3 e at most, in perchlorates, where our DFT code's match a calculation with all the electrons."}, "notes": ["Sites are numbered by element in the order of the structure's list, and are given only where an element's atoms differ by 0.05 e or more.", "A Bader charge is not an oxidation state: in a salt it's usually smaller, and in an alloy it also counts how the atoms share the space.", "Our own script averages the atoms' charges, and gives any maximum of the density on a bond between two like atoms of a non-metal or metalloid to those atoms.", "Electrons between the atoms, as in an electride, count as an atom's unless the density has a maximum there."], "values": {"mean_charges_e": {"Ni": -0.29, "Cu": -0.16, "Zn": 0.1}, "charges_of_unlike_sites_e": {"Zn1": 0.09, "Zn2": 0.01, "Zn3": 0.2}, "mean_basin_volumes_Å3": {"Ni": 12.7, "Cu": 12.7, "Zn": 12.8}}, "structure": {"cell": {"a": 4.144, "c": 7.709}, "sites": [["Ni", "1a", 0, 0, 0], ["Cu", "2d", "1/3", "2/3", 0.2178], ["Zn", "2c", 0, 0, 0.3185], ["Zn", "2d", "1/3", "2/3", 0.5526], ["Zn", "2d", "1/3", "2/3", 0.8964]], "relaxed_in": "r²SCAN", "starting_structure": "a calculated one from the Alexandria database"}, "ground_state": {"method": "r²SCAN", "program": "our DFT code", "energy_above_hull_meV_per_atom": 62, "magnetic_order": "none"}, "run_times": {"this_property": ["Our DFT code, r²SCAN single point with Bader charges (9 atoms, 972 k-points): 26 s on 4 vCPUs (AMD EPYC)."]}}